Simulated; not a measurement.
{"formula": "BaPd2Sb2", "space_group": "P4/nmm", "property": "plasma frequency and Fermi velocity", "method": {"name": "r²SCAN", "program": "The DFT code and BoltzTraP2 26.3.1", "known_error": "In our tests on 28 metals, its plasma frequencies missed the measured ones by 13% in the median and were mostly too high, most of all in the magnets Fe and FeSn, at 1.7 and 2.6 times the measured."}, "notes": ["BoltzTraP2 interpolated the bands from 3780 irreducible k-points. The sums over the Fermi surface are at 300 K, without spin–orbit coupling. The plasma frequency is Drude's, unscreened. All electrons are taken to have one mean free path λ, which isn't calculated. Correlations that make electrons heavier are left out."], "structure": {"origin_choice": 2, "cell": {"a": 4.771, "c": 10.791}, "sites": [["Ba", "2c", 0.25, 0.25, 0.2442], ["Pd", "2a", 0.75, 0.25, 0], ["Pd", "2c", 0.25, 0.25, 0.6231], ["Sb", "2b", 0.75, 0.25, 0.5], ["Sb", "2c", 0.25, 0.25, 0.8773]], "relaxed_in": "r²SCAN", "starting_structure": "a calculated one from the Materials Project"}, "values": {"plasma_frequency_eV": 3.98, "rms_fermi_velocity_1e5_m_per_s": 5.19, "resistivity_times_mean_free_path_1e-16_ohm_m2": 18.1, "lowest_plasma_frequency_eV": 1.69, "highest_plasma_frequency_eV": 4.72, "resistivity_times_mean_free_path_along_best_axis_1e-16_ohm_m2": 13.2, "resistivity_times_mean_free_path_along_worst_axis_1e-16_ohm_m2": 70.0}, "ground_state": {"method": "r²SCAN", "program": "dft", "energy_above_hull_meV_per_atom": 0, "magnetic_order": "none"}, "notes_on_the_results": {"notes": ["The plasma frequency is 4.72 eV in the ab plane and 1.69 along c, with a root mean square of 3.98.", "The resistivity times λ is 13.2 × 10⁻¹⁶ Ω m² in the ab plane and 70.0 along c, with a harmonic mean of 18.1."]}, "run_times": {"this_property": ["r²SCAN single point with band energies (10 atoms, 192 k-points, bands at 40 k-points): 19 s on 4 vCPUs (AMD EPYC).", "r²SCAN single point with band energies, 13 runs (10 atoms, 192 k-points): from 9 s (bands at 228 k-points) to 41 s (bands at 1,260 k-points) on 16 vCPUs, summing to 5.3 min.", "BoltzTraP2, band interpolation and Boltzmann transport, 5 runs (10 atoms, 5 bands): from 3 s (40 irreducible k-points) to 10 s (1,365 irreducible k-points) on 4 vCPUs (AMD EPYC), summing to 22 s.", "BoltzTraP2, band interpolation and Boltzmann transport (10 atoms, 5 bands, 3,780 irreducible k-points): 61 s on 32 vCPUs (AMD EPYC).", "Together these used 2.0 vCPU-hours."]}}